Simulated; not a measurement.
{"formula": "CaAl4Si2O10(OH)2", "space_group": "Cc", "property": "elastic stiffness", "method": {"name": "r²SCAN, from the stresses under strains of about 1% with the atoms relaxed, at 0 K", "program": "dft", "known_error": "In our tests of r²SCAN on semiconductors and insulators without moments, the bulk modulus was typically 6% from the measured one (167 crystals), and the shear modulus 4%, mostly too high (57)."}, "notes": ["The constants are the independent ones, in Voigt's notation, with x along a and y in the plane of a and b.", "The first three moduli are a polycrystal's, as Hill's means of Reuss's and Voigt's bounds, and they give the sound speeds and the Debye temperature. The hydrostatic bulk modulus is a single crystal's, in the limit of zero pressure. The minimum conductivity is Cahill's estimate of what vibrations alone would carry in the same solid fully disordered, at high temperature, and isn't the crystal's.", "An elastically stable crystal can still have unstable vibrations.", "The remaining notes are on the crystal's structure and ground state.", "The gap in r²SCAN is typically 20 to 30% too narrow, by our tests."], "values": {"bulk_modulus_GPa": 112, "shear_modulus_GPa": 63.7, "young_modulus_GPa": 160, "poisson_ratio": 0.26, "elastically_stable": true, "elastic_constants_GPa": {"C11": 230, "C12": 86.5, "C13": 56.6, "C22": 224, "C23": 51.8, "C33": 176, "C44": 49.0, "C55": 53.8, "C66": 77.0, "C15": -3.5, "C25": 0.4, "C35": 4.0, "C46": 0.5}, "density_g_per_cm3": 3.08, "hydrostatic_bulk_modulus_GPa": 110, "bulk_modulus_bounds_GPa": [110, 113], "shear_modulus_bounds_GPa": [62.4, 65.0], "universal_anisotropy_index": 0.24, "bulk_over_shear_modulus": 1.75, "young_moduli_along_x_y_z_GPa": [188, 186, 157], "linear_compressibilities_along_x_y_z_per_TPa": [2.34, 2.6, 4.16], "longitudinal_sound_speed_km_per_s": 7.99, "transverse_sound_speed_km_per_s": 4.55, "mean_sound_speed_km_per_s": 5.06, "debye_temperature_K": 693, "minimum_lattice_thermal_conductivity_W_per_m_K": 2.0}, "measured": ["Measured: density 3.04 g/cm³ (margarite, mineral specific gravity).", "Measured: density 3.1 g/cm³ (margarite, specific gravity)."], "structure": {"cell": {"a": 5.101, "b": 8.834, "c": 19.166, "beta": 95.6}, "sites": [["Ca", "4a", -0.0005, 0.0948, 0.0001], ["Al", "4a", 0.0359, 0.429, 0.1081], ["Al", "4a", 0.2504, 0.0828, 0.7502], ["Al", "4a", 0.2488, 0.4157, 0.75], ["Al", "4a", 0.4519, 0.2579, 0.8921], ["H", "4a", 0.1362, 0.1602, 0.1913], ["H", "4a", 0.3612, 0.3422, 0.3091], ["Si", "4a", 0.0452, 0.2415, 0.6049], ["Si", "4a", 0.4641, 0.0725, 0.3953], ["O", "4a", 0.038, 0.4463, 0.1976], ["O", "4a", 0.0453, 0.0668, 0.1982], ["O", "4a", 0.105, 0.245, 0.6897], ["O", "4a", 0.1371, 0.4008, 0.5714], ["O", "4a", 0.2106, 0.107, 0.5704], ["O", "4a", 0.2311, 0.2797, 0.0807], ["O", "4a", 0.2662, 0.3988, 0.9301], ["O", "4a", 0.2883, 0.2144, 0.4195], ["O", "4a", 0.3608, 0.0839, 0.9285], ["O", "4a", 0.3792, 0.2512, 0.8026], ["O", "4a", 0.4518, 0.4356, 0.3021], ["O", "4a", 0.4551, 0.0602, 0.3106]], "relaxed_in": "r²SCAN", "starting_structure": "a calculated one from the Materials Project"}, "ground_state": {"method": "r²SCAN", "program": "dft", "energy_above_hull_meV_per_atom": 0, "magnetic_order": "none"}, "run_times": {"this_property": ["r²SCAN relaxation in a fixed cell for the elastic constants, 5 runs (42 atoms, 48 k-points): from 77 s (2 steps) to 2.5 min (6 steps) on 4 vCPUs, summing to 8.3 min.", "r²SCAN relaxation in a fixed cell for the elastic constants, 4 runs (42 atoms, 48 k-points): from 35 s (6 steps) to 66 s (7 steps) on 16 vCPUs (AMD EPYC), summing to 3.8 min.", "Together these used 94 vCPU-minutes."]}}